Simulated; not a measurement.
{"formula": "Ta2V3Cr", "space_group": "R-3m", "property": "magnetic ground state among collinear orders", "method": {"name": "r²SCAN", "program": "dft", "known_error": "On metals of V to Ni other than oxides and halides in our tests, it told rightly whether a magnet has a net moment or is an antiferromagnet in 82 of 96, made strong magnets' net moments 14% too large on average, and gave moments to 13 of 22 that have no magnetic order. Its competing phases and elements may have used any of our builds. Put on one zero, their energies agreed within 0.13 meV per atom in nine of ten, but about one magnetic run in fifty ended in another state."}, "notes": ["The values leave out spin–orbit coupling."], "values": {"magnetic_order": "none", "kind_of_order_is_decided_in_this_method": true, "net_moment_μB_per_formula_unit": 0.0}, "structure": {"cell": {"a": 5.021, "c": 12.039}, "sites": [["Ta", "6c", 0, 0, 0.3748], ["V", "9d", 0.5, 0, 0.5], ["Cr", "3a", 0, 0, 0]], "relaxed_in": "r²SCAN", "starting_structure": "a calculated one from the Alexandria database"}, "ground_state": {"method": "r²SCAN", "program": "dft", "energy_above_hull_meV_per_atom": 0}, "notes_on_the_results": {"notes": ["No lower state came from starting with parallel or opposed spins."]}}